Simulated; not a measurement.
{"formula": "Nb2AlC", "space_group": "P6_3/mmc", "property": "the optical frequencies, with the atoms that move in each", "method": {"name": "lattice dynamics at Γ, starting from the crystal as relaxed in vdW-DF3-opt2", "program": "VASP 6.6.1", "run_in": "vdW-DF3-opt2", "as_run": ["VASP calculated the vibrations at Γ from displacements in vdW-DF3-opt2, for the relaxed crystal."], "in_general": "The harmonic frequencies at the zone centre of the primitive cell are calculated in the ground state's own method and magnetic order, for a metal or an insulator. They leave out the longitudinal shift, anharmonicity and the rest of the zone, so they can't show that a crystal is stable. Against 15 or more crystals' measurements, r²SCAN's and HSE06's highest frequency was typically 2 or 3% off, more if soft. Our DFT code gives the force constants, or VASP the forces on displaced atoms, from which our own scripts take them. The scripts impose the crystal's symmetry and the acoustic sum rule, and find the modes."}, "notes": ["VASP calculated the vibrations at Γ from displacements in vdW-DF3-opt2, for the relaxed crystal."], "values": {"lowest_optical_vibration_at_Γ_in_cm⁻¹": 84, "highest_vibration_at_Γ_without_the_longitudinal_shift_in_cm⁻¹": 641}, "structure": {"cell": {"a": 3.105, "c": 13.875}, "sites": [["Nb", "4f", "1/3", "2/3", 0.5895], ["Al", "2c", "1/3", "2/3", 0.25], ["C", "2a", 0, 0, 0]], "relaxed_in": "vdW-DF3-opt2", "starting_structure": "a calculated one from the Materials Project"}, "notes_on_the_results": {"notes": ["Optical vibrations at Γ in cm⁻¹, each with the element that has the largest share of its kinetic energy: 84 (×2, 94% Nb), 124 (94% Nb), 146 (×2, 52% Al), 179 (×2, 100% Nb), 183 (×2, 88% Al), 196 (×2, 52% Nb), 217 (78% Nb), 251 (100% Nb), 343 (78% Al), 350 (88% Al), 622 (94% C), 624 (94% C), 641 (×2, 94% C), 641 (×2, 94% C).", "Each element's frequency in cm⁻¹, if one of its atoms moved in every primitive cell, all in step, with the other atoms held, as a root mean square over sites and directions: Nb 191, Al 234 and C 617. That leaves out the forces between an atom and its own copies, the nearest 3.1 Å away, so an atom that moved alone could be far faster. The root mean square of all the frequencies at Γ, with the three acoustic ones as zero, is 356 cm⁻¹."]}, "run_times": {"this_calculation": ["VASP, vdW-DF3-opt2 forces in one displaced cell for Γ phonons, 5 runs (8 atoms, 1,024 k-points): 4.0 to 7.1 min each on 16 vCPUs (AMD EPYC), summing to 30 min."]}}